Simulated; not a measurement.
{"formula": "Y6MoO12", "space_group": "R-3", "property": "core-level binding energy in X-ray photoemission", "of": {"line": "Y 3d5/2"}, "method": {"name": "HSE06 without the valence electrons' spin–orbit coupling, with a core electron taken out of one atom in a supercell of 38 atoms, and the valence electrons relaxed (ΔSCF)", "program": "dft", "known_error": "In our tests without moments, this calculation in HSE06 put 15 measured lines of elements past Ti too low by 0.4 to 2.8 eV, so only differences between one element's crystals should be set against measurements."}, "notes": ["The hole leaves the supercell charged. The DFT code adds 0.58 eV for its periodic images, with the electrons' permittivity of 4.3 to 4.5 that it gives in r²SCAN.", "Counted from the valence band's top, an energy tells as much of that top as of the atom's charge, and a spectrum that is counted from the Fermi level would lie higher.", "The energies are the calculation's own, with no measured line to set their scale. In the supercell, the DFT code's search for a lower state of the electrons was off. Satellites, vibrations and surfaces are left out.", "The remaining notes are on the crystal's structure and ground state.", "The gap in r²SCAN is typically 20 to 30% too narrow, by our tests."], "structure": {"cell": {"a": 9.75, "c": 9.326}, "sites": [["Y", "18f", 0.0424, 0.2551, 0.6439], ["Mo", "3a", 0, 0, 0], ["O", "18f", 0.032, 0.2235, 0.4003], ["O", "18f", 0.038, 0.1828, 0.8879]], "relaxed_in": "r²SCAN", "starting_structure": "a calculated one from the Materials Cloud three-dimensional crystals database, as copied in the data set Massive Atomic Diversity"}, "values": {"binding_energy_from_the_valence_band_top_eV": 152.9, "counted_from": "the valence band's top"}, "ground_state": {"method": "r²SCAN", "program": "dft", "energy_above_hull_meV_per_atom": 0, "magnetic_order": "none"}, "notes_on_the_results": {"notes": ["The same calculation in plain r²SCAN gives 154.95 eV. Part of that difference is the core's own, and alike in all of the element's crystals.", "The energies include +0.05 eV, by which a finer search of the k-points moves their zero in the ground state's own functional."]}, "run_times": {"this_property": ["HSE06 single point (19 atoms, 18 k-points): 15 s on 16 vCPUs (AMD EPYC).", "r²SCAN DFPT permittivity and Born charges with their ground state (19 atoms, 100 k-points, 100-point k-mesh for the density and further k-points of its own for the field's response): 22 s on 16 vCPUs (Intel Xeon).", "pydefect, image-charge correction: 3 s on 4 vCPUs (AMD EPYC).", "HSE06 ΔSCF core-level binding energy from a ground state and a spin-polarised core-hole run (38 atoms, 9 k-points): 12 min on 16 vCPUs (AMD EPYC).", "r²SCAN single point (19 atoms, 18 k-points): 5 s on 4 vCPUs (AMD EPYC).", "r²SCAN ΔSCF core-level binding energy from a ground state and a spin-polarised core-hole run (38 atoms, 9 k-points): 28 s on 16 vCPUs (AMD EPYC).", "Together these used 3.6 vCPU-hours."]}}